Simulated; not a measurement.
{"formula": "Mg6Ni5", "space_group": "Immm", "property": "electric field gradients and quadrupole couplings", "method": {"name": "r²SCAN", "program": "our DFT code", "known_error": "In our tests on 74 crystals, 83 quadrupole couplings of various elements lay typically 10% from the measured ones, and within 25% four times in five, though small ones can be far off."}, "notes": ["The gradients are for atoms at rest. Vzz is the tensor's principal value of largest size. A coupling is the size of eQVzz/h, for the isotope's tabulated quadrupole moment Q (Stone, IAEA, INDC(NDS)-0833, 2021). A site's number counts its element's sites in the structure's order."], "caution": "Some of these results are doubtful; see the notes after them.", "structure": {"cell": {"a": 4.305, "b": 5.912, "c": 12.91}, "sites": [["Mg", "4g", 0, 0.2574, 0], ["Mg", "8l", 0, 0.2457, 0.3352], ["Ni", "2b", 0, 0.5, 0.5], ["Ni", "4i", 0, 0, 0.1626], ["Ni", "4j", 0.5, 0, 0.3255]], "relaxed_in": "r²SCAN", "starting_structure": "a calculated one from the Alexandria database"}, "values": {"sites": {"Mg1": {"Vzz_1e21_V_per_m2": -1.45, "asymmetry": 0.85, "Vzz_axis": "along c", "isotope": "25Mg", "quadrupole_coupling_size_MHz": 6.99, "highest_NQR_line_MHz": 1.89}, "Mg2": {"Vzz_1e21_V_per_m2": 1.27, "asymmetry": 0.13, "Vzz_axis": "towards a neighbouring Ni", "isotope": "25Mg", "quadrupole_coupling_size_MHz": 6.09, "highest_NQR_line_MHz": 1.82}, "Ni1": {"Vzz_1e21_V_per_m2": 1.98, "asymmetry": 0.27, "isotope": "61Ni", "quadrupole_coupling_size_MHz": 7.77, "highest_NQR_line_MHz": 3.93}, "Ni2": {"Vzz_1e21_V_per_m2": 0.98, "asymmetry": 0.24, "isotope": "61Ni", "quadrupole_coupling_size_MHz": 3.84, "highest_NQR_line_MHz": 1.94}, "Ni3": {"Vzz_1e21_V_per_m2": -0.23, "asymmetry": 0.03, "isotope": "61Ni", "quadrupole_coupling_size_MHz": 0.918, "highest_NQR_line_MHz": 0.459}}}, "ground_state": {"method": "r²SCAN", "program": "our DFT code", "energy_above_hull_meV_per_atom": 89, "magnetic_order": "none"}, "notes_on_the_results": {"notes": ["The gradient at Ni1, Ni2 and Ni3 is less sure than the known error says. In our repeats of gradients over 0.3 × 10²¹ V/m² that passed our other checks, our DFT code's and VASP's sizes differed by over a quarter at 17 of 48 sites of Ni and 12 of 44 of Ir, against 4% of all others.", "At Ni1, Ni2 and Ni3, a coarser mesh of k-points may change the gradient by up to a quarter, or by 0.04 × 10²¹ V/m² where it is small.", "Where the asymmetry is near 1, Vzz's sign and axis say little."]}, "run_times": {"this_property": ["Our DFT code, r²SCAN single point with electric field gradients (11 atoms, 1,125 k-points): 26 s on 16 vCPUs (Intel Xeon).", "Our DFT code, r²SCAN single point with electric field gradients (11 atoms, 540 k-points): 54 s on 4 vCPUs (Intel Xeon).", "Together these used 11 vCPU-minutes."]}}